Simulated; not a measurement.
{"formula": "AuInS2", "space_group": "P2/c", "property": "spin–orbit splittings at the band edges", "method": {"name": "r²SCAN with spin–orbit coupling", "program": "dft", "known_error": "In our tests on 11 semiconductors with no atom heavier than tellurium, r²SCAN's split-off energies were typically 5% under the measured ones (in Carrier and Wei, arXiv:cond-mat/0403409), while its gaps are usually too narrow, and its spin splittings have had only one test against measurement (Sakano et al., arXiv:1205.3005)."}, "notes": ["The bands, and so the gap, were made self-consistent with spin–orbit coupling, with no atom moved.", "The crystal has an inversion, which with time reversal keeps every level twofold, so no band's spins are split.", "Coordinates of k are in the reciprocal axes of the conventional cell.", "The remaining notes are on the crystal's structure and ground state.", "With spin–orbit coupling a gap in r²SCAN is usually too narrow, so it needn't be nearer the real one than the gap without."], "values": {"r²SCAN_gap_without_the_coupling_eV": 1.0, "r²SCAN_gap_with_the_coupling_eV": 0.9, "valence_top_at": "zone-boundary point k = (0, 0.5, 0)", "conduction_bottom_at": "near k = (0, 0.04, 0)", "valence_spin_splitting_meV": 0, "valence_spin_splitting_coefficient_α_eV_Å": 0, "conduction_spin_splitting_meV": 0, "conduction_spin_splitting_coefficient_α_eV_Å": 0}, "structure": {"cell": {"a": 6.984, "b": 3.929, "c": 6.62, "beta": 95.18}, "sites": [["Au", "2a", 0, 0, 0], ["In", "2f", 0.5, 0.2135, 0.25], ["S", "4g", 0.2978, 0.2569, 0.5556]], "relaxed_in": "r²SCAN", "starting_structure": "a calculated one from the Alexandria database"}, "ground_state": {"method": "r²SCAN", "program": "dft", "energy_above_hull_meV_per_atom": 30, "magnetic_order": "none"}, "notes_on_the_results": {"notes": ["Without the coupling, neither edge is a threefold level that lies clear of the other bands, so no split-off energy is given.", "The remaining notes are on the crystal's structure and ground state.", "The crystal lies 30 meV per atom above another structure of this formula, one from OQMD in space group R-3m.", "At its size, the gap in r²SCAN is typically 20 to 40% too narrow, by our tests, and can be under half the real one."]}, "run_times": {"this_property": ["r²SCAN+SOC single point with band energies (8 atoms, 54 k-points, with a search for the band edges over many further k-points): 12 s on 16 vCPUs (Intel Xeon)."]}}